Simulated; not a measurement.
{"formula": "La2IrSn", "space_group": "P2_1/m", "property": "Mössbauer parameters", "of": {"nucleus": "119Sn"}, "method": {"name": "r²SCAN", "program": "dft", "known_error": "In our tests its isomer shifts missed 27 measured ones by 0.12 mm/s on average, and its splittings were typically a quarter off, and too large for tin(II)."}, "notes": ["The parameters are for atoms at rest. Velocities are for the γ ray of 23.87 keV. The splitting has the sign of eQVzz, for the excited level's tabulated quadrupole moment Q of −132 mb (Stone, IAEA, INDC(NDS)-0833, 2021).", "The isomer shift is against CaSnO₃ or SnO₂, from the density at the nucleus by a straight line that is fitted to the measured shifts of 27 sites. How well it ranks similar crystals hasn't been tested.", "Spin–orbit coupling is left out, which can move the gradients at and beside Ir and Sn. In our tests it moved some heavy elements' by next to nothing, and Bi's in Bi₂Se₃ by over half."], "structure": {"cell": {"a": 6.552, "b": 4.068, "c": 9.227, "beta": 109.94}, "sites": [["La", "2e", 0.1711, 0.25, 0.3888], ["La", "2e", 0.74, 0.25, 0.9597], ["Ir", "2e", 0.109, 0.25, 0.8006], ["Sn", "2e", 0.6409, 0.25, 0.2947]], "relaxed_in": "r²SCAN", "starting_structure": "a guess, made by putting other elements into a known structure and scaling its cell"}, "values": {"sites": {"Sn": {"isomer_shift_mm_per_s": 2.03, "quadrupole_splitting_mm_per_s": -1.56, "Vzz_1e21_V_per_m2": 18.3, "asymmetry": 0.45, "Vzz_axis": "along b"}}}, "ground_state": {"method": "r²SCAN", "program": "dft", "energy_above_hull_meV_per_atom": 49, "magnetic_order": "none"}, "notes_on_the_results": {"notes": ["By Löwdin's projections, Sn's valence shell holds 1.46 s and 2.98 p electrons, of which the p orbital along the axis of Vzz holds 0.87 electrons, and the two across it 1.05 each on average. These counts move charge from anions to cations, so they compare only between sites with like neighbours, and to about 0.03 electron. In our tests an imbalance of under 0.2 electron followed the gradient poorly. In a few test crystals an s electron was worth about +3.6 mm/s of shift, and a p electron −0.4."]}, "run_times": {"this_property": ["r²SCAN single point with electric field gradients, 2 runs (8 atoms): 12 s (864 k-points) and 20 s (1,760 k-points) on 16 vCPUs (AMD EPYC).", "r²SCAN single point (8 atoms, 378 k-points): 9 s on 16 vCPUs (AMD EPYC).", "Together these used 11 vCPU-minutes."]}}